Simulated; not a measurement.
{"formula": "Y2NbPt3Ge4", "space_group": "P-4m2", "property": "magnetic ground state among collinear orders", "method": {"name": "r²SCAN", "program": "dft", "known_error": "On metals with no moment on V to Ni or in an f shell in our tests, it told rightly whether a magnet has a net moment or is an antiferromagnet in 4 of 7, gave moments to 7 of 18 that have no magnetic order, and made weak magnets' moments several times too large. Its competing phases and elements may have used any of our builds. Put on one zero, their energies agreed within 0.13 meV per atom in nine of ten, but about one magnetic run in fifty ended in another state."}, "notes": ["The moments are spins alone, and a site's is that within a sphere whose radius is about 0.4 of its atom's shortest bond.", "A label such as Pt1 counts that element's sites, in the structure's order.", "The values leave out spin–orbit coupling."], "caution": "Some of these results are doubtful; see the notes after them.", "structure": {"cell": {"a": 4.187, "c": 10.751}, "sites": [["Y", "2g", 0, 0.5, 0.2591], ["Nb", "1a", 0, 0, 0], ["Pt", "1b", 0.5, 0.5, 0], ["Pt", "2g", 0, 0.5, 0.6284], ["Ge", "1c", 0.5, 0.5, 0.5], ["Ge", "1d", 0, 0, 0.5], ["Ge", "2g", 0, 0.5, 0.8563]], "relaxed_in": "r²SCAN", "starting_structure": "a calculated one from the Alexandria database"}, "values": {"magnetic_order": "antiferromagnetic", "kind_of_order_is_decided_in_this_method": false, "net_moment_μB_per_formula_unit": 0.0, "site_moments_μB": {"Nb": [0.19, -0.19], "Pt1": [0.06, -0.06]}, "list_of_orders": [{"order": "the ground state's order (spins opposed in all of the Nb–Nb pairs at 10.75 Å)", "energy_meV_per_magnetic_atom": -4.0}, {"order": "parallel spins", "energy_meV_per_magnetic_atom": -3.1}, {"order": "no moments", "energy_meV_per_magnetic_atom": 0}]}, "ground_state": {"method": "r²SCAN", "program": "dft", "energy_above_hull_meV_per_atom": 83}, "notes_on_the_results": {"notes": ["By their coarse meshes of k-points, the list's energies can be several meV off.", "The magnetic order is undecided, since the lowest states are too close to rank with confidence. The values are for one of them. Spins are parallel out to 9.36 Å, and opposed in all of the Nb–Nb pairs at 10.75 Å and in all at 11.54 Å. The spins form alternating (001) layers, 10.8 Å apart. Only some starts reach its moments, and DFT often gives such a metal moments that the real one lacks, so this one's may not be real.", "This is the lowest state found from eight collinear starts. The list's distances and energies, per Nb, are from rougher runs with fewer k-points, on the structure relaxed from parallel spins. With the full k-points, and relaxed only where that promised a gain, this state lies 2.3 meV per Nb below parallel spins. Relaxing this order promised next to no gain, so its structure is the one to which the parallel start relaxed.", "Spin–orbit coupling takes the ground state's density of states at the Fermi level from 0.36 to 0.43 per eV per atom."]}}